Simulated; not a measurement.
{"formula": "Ni4Cu3Ge", "space_group": "Pmma", "property": "relaxed structure and formation energy", "method": {"name": "r²SCAN", "program": "dft", "known_error": "On alloys and other crystals with few anions or none in our tests, it missed measured formation enthalpies by 0.05 eV per atom and volumes by 1.5% on average. Its competing phases and elements may have used any of our builds. Put on one zero, their energies agreed within 0.13 meV per atom in nine of ten, but about one magnetic run in fifty ended in another state."}, "notes": ["A learned potential took the relaxation's first steps, and DFT finished it. No distortion of lower symmetry was looked for, except any that an order of spins or orbitals brings, so the crystal may be unstable against one.", "The hull is built from a list of measured and predicted phases of these elements, in the same method. Most of those were relaxed by a learned potential and then loosely by DFT, which in a few left the potential's cell as it was.", "In our tests the cohesive energies of 22 transition metals missed by 0.4 eV per atom on average, and a compound carries its elements' errors in proportion.", "The states at the Fermi level are averaged over about 0.1 eV.", "A label such as Ni1 counts that element's sites, in the structure's order.", "The formation energy is relative to ferromagnetic fcc Ni, fcc Cu and diamond Ge.", "Our list of phases has no other structure of this formula, so none was compared."], "structure": {"cell": {"a": 8.145, "b": 5.23, "c": 4.169}, "sites": [["Ni", "4g", 0, 0.2512, 0], ["Ni", "4k", 0.25, 0.252, 0.391], ["Cu", "2c", 0, 0, 0.5], ["Cu", "2e", 0.25, 0, 0.8938], ["Cu", "2f", 0.25, 0.5, 0.8981], ["Ge", "2d", 0, 0.5, 0.5]], "relaxed_in": "r²SCAN", "before_relaxation": {"source": "a calculated one from the Alexandria database", "space_group": "Pmma", "cell": {"a": 8.254, "b": 5.279, "c": 4.237}, "sites": [["Ni", "4g", 0, 0.2515, 0], ["Ni", "4k", 0.25, 0.2514, 0.3848], ["Cu", "2c", 0, 0, 0.5], ["Cu", "2e", 0.25, 0, 0.8874], ["Cu", "2f", 0.25, 0.5, 0.8923], ["Ge", "2d", 0, 0.5, 0.5]]}}, "values": {"formation_energy_eV_per_atom": -0.068, "energy_above_hull_meV_per_atom": 54, "cohesive_energy_eV_per_atom": 4.34, "band_gap_eV": 0.0, "states_at_fermi_level_per_eV_per_atom": 0.47, "unenhanced_sommerfeld_coefficient_mJ_per_K2_per_mol_of_atoms": 1.11, "density_g_per_cm3": 9.31, "volume_Å3_per_atom": 11.1, "magnetic_order": "none", "dimensions_of_bonding": 3, "is_polar": false, "nearest_neighbours_Å": {"Ni–Cu": 2.43, "Ni–Ge": 2.46}, "neighbours": {"Ni1": "6 Cu (2 at 2.45 and 4 at 2.46 Å), 2 Ge at 2.46 Å and 4 Ni (1 at 2.60, 2 at 2.61 and 1 at 2.63 Å) [cuboctahedron]", "Ni2": "6 Cu at 2.43 to 2.48 Å, 2 Ge at 2.46 Å and 4 Ni (1 at 2.59, 2 at 2.61 and 1 at 2.64 Å) [anticuboctahedron]", "Cu1": "8 Ni (4 at 2.46 and 4 at 2.47 Å), 2 Ge at 2.62 Å and 2 Cu at 2.62 Å [cuboctahedron]", "Cu2": "8 Ni (6 at 2.46 and 2 at 2.48 Å) and 4 Cu at 2.62 Å [anticuboctahedron]", "Cu3": "8 Ni (2 at 2.43, 4 at 2.45 and 2 at 2.48 Å), 2 Cu at 2.62 Å and 2 Ge at 2.63 Å [anticuboctahedron]", "Ge": "8 Ni at 2.46 Å and 4 Cu (2 at 2.62 and 2 at 2.63 Å) [cuboctahedron]"}, "lowest_mixture_of_other_formulas": [{"formula": "Ni3Ge", "space_group": "Pm-3m", "share_of_atoms": 0.5, "formation_energy_eV_per_atom": -0.244, "structure_is_from": "the Materials Project"}, {"formula": "Cu", "share_of_atoms": 0.375}, {"formula": "Ni", "share_of_atoms": 0.125}], "energy_above_that_mixture_meV_per_atom": 54}, "notes_on_the_results": {"notes": ["No lower state came from starting with parallel or opposed spins."]}, "run_times": {"relaxation_and_ground_state": ["The learned potential PET-OMat, first guess at the structure, which DFT may not use (16 atoms): 5 s on 4 vCPUs (AMD EPYC).", "r²SCAN single point, 3 runs (16 atoms): from 12 s (180 k-points, light settings) to 26 s (48 k-points, spin-polarised) on 4 vCPUs (Intel Xeon), summing to 54 s.", "r²SCAN single point, 9 runs: from 10 s (16 atoms, 180 k-points, spin-polarised, light settings) to 54 s (32 atoms, 108 k-points, spin-polarised, light settings) on 16 vCPUs (Intel Xeon), summing to 3.2 min.", "r²SCAN relaxation (16 atoms, 224 k-points, 6 steps): 13 s on 16 vCPUs (Intel Xeon).", "r²SCAN single point with band energies (16 atoms, 252 k-points, bands at 240 k-points): 29 s on 16 vCPUs (Intel Xeon).", "Together these used 67 vCPU-minutes."]}}